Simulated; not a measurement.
{"formula": "Mg2Au4ZnAl", "space_group": "R-3m", "property": "Mössbauer parameters", "of": {"nucleus": "197Au"}, "method": {"name": "r²SCAN", "program": "dft", "known_error": "Those of linear gold(I) were 11 to 38% too small, and those of square-planar gold(III) up to 1.9 mm/s off, most of all where the measured one is near zero."}, "notes": ["Spin–orbit coupling is left out, which can move the gradients at and beside Au. In our tests it moved some heavy elements' by next to nothing, and Bi's in Bi₂Se₃ by over half.", "The line was fitted to shifts from −1.47 to +2.45 mm/s, so one outside that range may be further off."], "structure": {"cell": {"a": 4.538, "c": 22.267}, "sites": [["Mg", "6c", 0, 0, 0.2523], ["Au", "6c", 0, 0, 0.1273], ["Au", "6c", 0, 0, 0.3773], ["Zn", "3a", 0, 0, 0], ["Al", "3b", 0, 0, 0.5]], "relaxed_in": "r²SCAN", "starting_structure": "a calculated one from the Alexandria database"}, "values": {"sites": {"Au1": {"isomer_shift_mm_per_s": null, "quadrupole_splitting_mm_per_s": 0.09, "Vzz_1e21_V_per_m2": 0.86, "asymmetry": 0, "Vzz_axis": "along c (along its bonds to Mg and Zn)"}, "Au2": {"isomer_shift_mm_per_s": null, "quadrupole_splitting_mm_per_s": -0.13, "Vzz_1e21_V_per_m2": -1.24, "asymmetry": 0, "Vzz_axis": "along c (along its bonds to Al and Mg)"}}}, "ground_state": {"method": "r²SCAN", "program": "dft", "energy_above_hull_meV_per_atom": 22, "magnetic_order": "none"}, "notes_on_the_results": {"notes": ["The parameters are for atoms at rest. Velocities are for the γ ray of 77.3 keV. The splitting has the sign of eQVzz, for the ground level's tabulated quadrupole moment Q of +547 mb (Stone, IAEA, INDC(NDS)-0833, 2021). A site's number counts its element's sites in the structure's order.", "At Au1 the isomer shift comes out as +3.23 mm/s.", "At Au2 the isomer shift comes out as +3.55 mm/s.", "By Löwdin's projections in the DFT code, Au1's d orbitals hold 9.74 electrons, and dxy + dx²−y² − (dxz + dyz)/2 − dz² is −0.03, with z along the axis of Vzz; Au2's d orbitals hold 9.79 electrons, and dxy + dx²−y² − (dxz + dyz)/2 − dz² is +0.03, with z along the axis of Vzz. These counts move charge from anions to cations, so they compare only between sites with like neighbours, and to about 0.03 electron. A positive imbalance makes Vzz more positive, but uneven p orbitals, which aren't counted, often outweigh it.", "The isomer shift is against a source in Pt, from the density at the nucleus by a straight line that is fitted to the measured shifts of 12 sites. It misses those by nearly a fifth of their range, so the shift isn't given as a value."]}, "run_times": {"this_property": ["r²SCAN single point with electric field gradients (8 atoms, 2,916 k-points): 1.9 min on 4 vCPUs (Intel Xeon).", "r²SCAN single point with electric field gradients on a coarser k-mesh as a check (8 atoms, 1,372 k-points): 17 s on 4 vCPUs (Intel Xeon).", "r²SCAN single point (8 atoms, 864 k-points): 18 s on 4 vCPUs (AMD EPYC).", "Together these used 9.9 vCPU-minutes."]}}